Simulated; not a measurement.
{"molecule": "Ti(NHMe)(OMe)3", "what": "The cross section and rate for the ionisation of trimethoxo(methylamido)titanium by electrons, with its polarisability, in the gas", "formula": "C4H13NO3Ti", "ligands": {"NHMe": "methylamido", "OMe": "methoxo"}, "about": "Each species is calculated as one molecule in vacuum, in its lowest form found. Molecules are chosen to fill series, and some have never been made.", "series": ["The ions of M(NHMe)(OMe)3, in the gas", "The ions of Ti(OMe)3X, in the gas", "The ions of Ti(NHMe)X3, in the gas", "The ions of Ti(NHMe)₄₋ₙ(OMe)ₙ, in the gas"], "method": {"structure": "The lowest form found of the neutral, a singlet, from starts that the learned potential OrbMol-v2 proposed. It was relaxed in ωB97X-D3(BJ), in PySCF.", "cross_section": "The binary-encounter-Bethe (BEB) model of Kim and Rudd (Phys. Rev. A 50, 3954), a formula with no fitted constant, on the binding and kinetic energies of Hartree–Fock orbitals from PySCF 2.15.1. Those are in def2-TZVP. The level with the largest share (99%) of the orbital that ωB97X-D3(BJ)'s ion lacks is moved to ωB97M-V's vertical ionisation energy, as is any that lies above that, and the others keep Hartree–Fock's energies, which are often too deep. The rates depend strongly on those levels, so they're rougher than the peak. It's the total over all the ions that a collision gives, but leaves out excitation followed by autoionisation. Orbitals of like energies are listed together. Atoms beyond Ne have that basis uncontracted, and SBKJC core potentials, after Huo and Kim (Chem. Phys. Lett. 319, 576). Ionisation from those cores is left out.", "on_G₀W₀'s_levels": "The same sum, on ωB97X-D3(BJ)'s orbitals in that basis, with their binding energies from PySCF's G₀W₀ (density-fitted, by analytic continuation), and with no level moved. Each estimates a band of the photoelectron spectrum, without spin–orbit coupling, though beyond about 20 eV a real band often breaks up into satellites. Levels that DFT puts deeper than 40 eV only keep DFT's energies, and are marked so. A level's make-up is Löwdin's, in the free atoms' orbitals.", "dipole_and_polarisability": "ωB97M-V without its VV10 term, in PySCF, with all electrons in x2c-TZVPPall and diffuse functions. The polarisability is the electronic part alone, from the dipole in small static fields."}, "checks_against_measurements": ["On 1 measured peak cross section of a transition metal's compound, BEB on Hartree–Fock's levels is off by 0.30 Å² (2.0%), but that is too few to judge. BEB on G₀W₀'s levels is off by 9.7%.", "The rates, and the cross sections away from the peak, aren't checked.", "On 23 measured first photoelectron bands of transition metals' compounds (mostly closed shells), G₀W₀ is off by a mean of 0.25 eV (2.6%) and at most 0.7 eV, which passes the limit of 5% that was set beforehand. Their deeper levels aren't checked.", "On 16 measured polarisabilities (of hydrides, halides, three metallocenes and OsO4), ωB97M-V is off by a mean of 0.31 Å³ (3.6%), which passes the limit of 6% that was set beforehand, as do its trends. It had no case like this one, so this counts as unchecked."], "vertical_ionisation_energy_eV": {"ωB97M-V": 8.48, "PBE0-D3(BJ)": 8.25, "r²SCAN-D4": 8.03, "B2GP-PLYP-D3(BJ)": 8.38}, "Hartree–Fock_orbitals_[binding_eV,kinetic_eV,electrons]": [[9.9, 43.1, 2, "moved to the ionisation energy"], [11.5, 55.3, 2], [12.0, 51.2, 6], [12.4, 50.0, 2], [12.6, 48.6, 2], [13.2, 42.2, 2], [15.3, 38.2, 2], [15.7, 28.2, 2], [16.4, 39.8, 6], [16.6, 44.0, 2], [16.8, 37.7, 4], [17.0, 44.3, 6], [17.4, 34.1, 2], [23.9, 39.1, 2], [24.5, 43.9, 6], [31.0, 48.5, 2], [35.5, 72.0, 6], [52.4, 66.0, 6], [82.8, 37.7, 2], [306.5, 436.0, 8], [422.4, 601.9, 2], [558.7, 794.4, 6]], "BEB_cross_section_Å²": {"10 eV": 0.249, "12 eV": 0.612, "15 eV": 2.21, "20 eV": 6.18, "30 eV": 12.9, "50 eV": 19.0, "70 eV": 20.8, "100 eV": 20.9, "200 eV": 17.3, "500 eV": 10.5, "1000 eV": 6.44}, "its_peak": {"eV": 84, "Å²": 21.1}, "BEB_rate_coefficient_for_Maxwellian_electrons_m³_per_s": {"kT = 2 eV": {"value": 4.4e-16, "with_the_methods'_highest_and_lowest_ionisation_energies": [4.4e-16, 5.3e-16]}, "kT = 3 eV": {"value": 3.4e-15, "with_the_methods'_highest_and_lowest_ionisation_energies": [3.4e-15, 3.8e-15]}, "kT = 5 eV": {"value": 2.3e-14, "with_the_methods'_highest_and_lowest_ionisation_energies": [2.3e-14, 2.4e-14]}, "kT = 10 eV": {"value": 1.3e-13, "with_the_methods'_highest_and_lowest_ionisation_energies": [1.3e-13, 1.3e-13]}}, "on_G₀W₀'s_levels": {"G₀W₀_levels_[binding_eV,kinetic_eV,electrons,make-up]": [[8.8, 47.1, 2, "65% N 2p"], [9.9, 59.3, 2, "77% O 2p"], [10.4, 54.7, 4, "64% O 2p"], [10.6, 55.0, 2, "62% O 2p"], [10.9, 55.1, 2, "55% O 2p"], [11.1, 53.4, 2, "52% O 2p"], [11.8, 46.6, 2, "36% N 2p, 23% H 1s"], [14.1, 38.4, 2, "38% C 2p, 34% N 2p"], [14.6, 29.7, 2, "53% C 2p, 29% H 1s"], [15.0, 38.6, 6, "43% C 2p, 29% O 2p"], [15.0, 46.7, 2, "42% O 2p, 33% C 2p"], [15.2, 36.6, 4, "43% C 2p, 29% O 2p"], [15.3, 42.8, 4, "38% C 2p, 34% O 2p"], [15.4, 47.4, 2, "43% O 2p, 30% C 2p"], [15.9, 34.3, 2, "36% N 2p, 31% C 2p"], [21.2, 40.5, 2, "35% H 1s, 29% C 2s"], [21.7, 46.1, 6, "36% C 2s, 32% H 1s"], [26.4, 49.1, 2, "47% N 2s, 20% C 2s"], [29.9, 72.0, 6, "64% O 2s"], [44.6, 64.7, 6, "96% Ti 3p", "DFT's"], [69.8, 37.0, 2, "96% Ti 3s", "DFT's"], [280.5, 435.6, 8, "99% C 1s", "DFT's"], [391.3, 601.4, 2, "100% N 1s", "DFT's"], [522.4, 793.8, 6, "100% O 1s", "DFT's"]], "BEB_cross_section_Å²": {"10 eV": 0.185, "12 eV": 1.19, "15 eV": 3.33, "20 eV": 8.59, "30 eV": 16.2, "50 eV": 22.8, "70 eV": 24.5, "100 eV": 24.3, "200 eV": 19.9, "500 eV": 12.0, "1000 eV": 7.31}, "its_peak": {"eV": 80, "Å²": 24.7}, "BEB_rate_coefficient_for_Maxwellian_electrons_m³_per_s": {"kT = 2 eV": 6.3e-16, "kT = 3 eV": 4.9e-15, "kT = 5 eV": 3.2e-14, "kT = 10 eV": 1.6e-13}, "agreement": "Its first level, at 8.76 eV, is 3% above ωB97M-V's vertical ionisation energy. Its peak is 17% above that on Hartree–Fock's levels, and its rate at kT = 3 eV is 45% above theirs."}, "in_ωB97M-V": {"dipole_moment_D": 0.7, "mean_polarisability_Å³": 17.2}, "atoms_in_ωB97X-D3(BJ)_Å": "Ti 0.000 0.000 0.000; C -2.597 -0.672 1.266; N -1.874 -0.073 0.156; H -3.278 0.046 1.758; H -1.881 -1.020 2.028; H -3.191 -1.550 0.955; H -2.477 0.242 -0.593; C 1.632 -1.874 1.683; O 0.723 -1.502 0.680; H 2.015 -0.988 2.221; H 1.142 -2.543 2.413; H 2.488 -2.415 1.244; C 0.158 2.404 1.823; O 0.617 1.333 1.044; H 0.601 2.358 2.833; H 0.447 3.366 1.364; H -0.943 2.382 1.921; C 1.360 0.433 -2.732; O 0.404 0.302 -1.718; H 2.039 1.279 -2.525; H 0.858 0.619 -3.697; H 1.964 -0.487 -2.826", "run_times": ["ωB97X-D3(BJ) relaxations of a neutral species, with its vibrations, and its single points in four functionals and with spin–orbit coupling, and its ions at that structure, its Hartree–Fock orbitals and its dipole in small fields, in PySCF (22 atoms): 1,361 s on 8 vCPUs (AMD EPYC).", "ωB97X-D3(BJ) single points of a neutral and its cation, with the neutral's Hartree–Fock orbitals and G0W0 levels, in PySCF (22 atoms): 153 s on 8 vCPUs (AMD EPYC)."]}